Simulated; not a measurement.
{"formula": "CoW3(PO4)6", "space_group": "R3", "property": "electronic permittivity and Born charges", "method": {"name": "HSE06 perturbation theory, with the ions held, on the structure from r²SCAN+U (U = 2.3 eV on Co and 3 eV on W), in its magnetic order", "program": "dft", "known_error": "In our tests of HSE06 on 15 magnetic insulators, beside four in which it gave no value or didn't finish, the electronic permittivity was typically 6% from the measured one, and no crystal's mean error was much over 10%, except in two compounds of Eu, whose values were 20 and 51% too high, but no tested crystal had a moment on a 4d or 5d metal."}, "notes": ["The indices and the reflectance, at normal incidence, hold well below the gap and above the vibrations, and the polarisability is by Clausius and Mossotti's relation. A single permittivity is a mean over directions, and the single index and the reflectance follow from the mean electronic permittivity. The principal indices are listed lowest first, and the birefringence is their spread.", "Tensors have x along a and y in the plane of a and b, and a Born tensor is that of the atom at its site's listed position, with a row for each direction of the field. An element's sites are numbered in the structure's order.", "The structure's stability wasn't tested in HSE06.", "The values leave out spin–orbit coupling.", "The remaining notes are on the crystal's structure and ground state.", "The gap in r²SCAN+U may be too narrow, but a U on Mo or W can also open a gap in a crystal that is really a metal.", "The magnetic orders were compared without spin–orbit coupling, which is strong on W, and can change which is lowest.", "r²SCAN+U can choose the wrong magnetic order, or give one to a crystal that really has none."], "caution": "Some of these results are doubtful; see the notes after them.", "values": {"electronic_permittivity": 3.5, "refractive_index": 1.87, "principal_refractive_indices": [1.861, 1.876, 1.876], "birefringence": 0.015, "reflectance_below_the_gap": 0.092, "electronic_polarisability_Å3_per_formula_unit": 50.5, "electronic_permittivity_tensor": [[3.52, 0, 0], [0, 3.52, 0], [0, 0, 3.46]], "born_charges_e": [{"site": "Co", "mean": 2.66, "tensor": [[2.67, -0.12, 0], [0.12, 2.67, 0], [0, 0, 2.64]]}, {"site": "W1", "mean": 6.77, "tensor": [[7.1, -0.51, 0], [0.51, 7.1, 0], [0, 0, 6.1]]}, {"site": "W2", "mean": 8.0, "tensor": [[8.15, -0.09, 0], [0.09, 8.15, 0], [0, 0, 7.7]]}, {"site": "W3", "mean": 6.91, "tensor": [[6.84, -0.87, 0], [0.87, 6.84, 0], [0, 0, 7.04]]}, {"site": "P1", "mean": 4.84, "tensor": [[5.17, 0.69, 0.88], [-0.24, 5.25, -0.75], [1.92, 1.02, 4.11]]}, {"site": "P2", "mean": 4.52, "tensor": [[3.6, -0.11, 0.11], [-0.37, 5.56, -0.29], [0.58, 1.03, 4.41]]}, {"site": "O1", "mean": -2.34, "tensor": [[-1.38, 0.71, -0.8], [1.01, -3.09, 1.98], [-0.81, 1.19, -2.53]]}, {"site": "O2", "mean": -2.7, "tensor": [[-1.92, 1.33, 0.52], [1.3, -4.27, -1.76], [1.04, -2.25, -1.9]]}, {"site": "O3", "mean": -2.38, "tensor": [[-2.68, 2.14, -1.21], [1.12, -2.77, 0.99], [-0.92, 1.38, -1.69]]}, {"site": "O4", "mean": -1.68, "tensor": [[-1.57, 0.15, 0.28], [0.33, -1.67, -0.41], [0.19, -0.55, -1.8]]}, {"site": "O5", "mean": -2.22, "tensor": [[-1.92, -1.19, -1.44], [-0.76, -2.29, -1.8], [-0.55, -1.34, -2.44]]}, {"site": "O6", "mean": -2.54, "tensor": [[-1.72, -1.5, -0.81], [-1.23, -3.94, -1.35], [-1.07, -1.96, -1.97]]}, {"site": "O7", "mean": -2.02, "tensor": [[-2.28, 0.1, -1.31], [-0.09, -1.08, -0.08], [-1.57, 0.07, -2.7]]}, {"site": "O8", "mean": -1.6, "tensor": [[-2.2, 0.05, -0.3], [0.25, -1.27, 0.11], [-0.61, -0.11, -1.32]]}]}, "structure": {"cell": {"a": 8.602, "c": 21.789}, "sites": [["Co", "3a", 0, 0, -0.0013], ["W", "3a", 0, 0, 0.2176], ["W", "3a", 0, 0, 0.5011], ["W", "3a", 0, 0, 0.7162], ["P", "9b", 0.0051, 0.2841, 0.1071], ["P", "9b", -0.0012, 0.7149, 0.6104], ["O", "9b", -0.0176, 0.8142, 0.5526], ["O", "9b", 0.0504, 0.2098, 0.766], ["O", "9b", 0.0095, 0.8224, 0.2699], ["O", "9b", 0.069, 0.2233, 0.0545], ["O", "9b", 0.1483, 0.4696, 0.8348], ["O", "9b", 0.1464, 0.488, 0.12], ["O", "9b", 0.1769, 0.7199, 0.3331], ["O", "9b", 0.1805, 0.739, 0.6134]], "relaxed_in": "r²SCAN+U (U = 2.3 eV on Co and 3 eV on W)", "starting_structure": "a calculated one from the Materials Project"}, "ground_state": {"method": "r²SCAN+U", "program": "dft", "energy_above_hull_meV_per_atom": 17, "magnetic_order": "ferrimagnetic", "kind_of_order_is_decided_in_this_method": false}, "notes_on_the_results": {"notes": ["Where the gap without exact exchange is narrow or closed, as it is here, HSE06's electronic permittivity can be far off.", "The remaining notes are on the crystal's structure and ground state.", "The magnetic order is undecided, since the lowest states are too close to rank with confidence.", "The gap depends on the order: in r²SCAN+U and on the same k-points, another state, with opposed spins and no net moment, has a gap that is 0.13 eV wider."]}, "run_times": {"this_property": ["HSE06 single point (34 atoms, 16 k-points, spin-polarised): 7.4 min on 16 vCPUs (Intel Xeon).", "HSE06 DFPT permittivity and Born charges with their ground state (34 atoms, 16 k-points, further k-points of its own for the field's response, spin-polarised): 13 min on 32 vCPUs (Intel Xeon).", "Together these used 8.8 vCPU-hours."]}}